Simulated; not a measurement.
{"formula": "Hg2PuCl8", "space_group": "P-1", "property": "orbital make-up of the electronic states", "method": {"name": "r²SCAN+rVV10, with Löwdin's projections of the states", "program": "our DFT code", "known_error": "In our tests on 61 crystals, our DFT code and VASP agreed within 0.05 eV on a centre and 1 point on a share nine times in ten, but another choice of orbitals often changes a share by 10 to 60% of itself, and typically moves a centre by 0.1 eV, or by 0.3 for an early metal's d and 0.7 for a metal's p."}, "notes": ["Our DFT code projects the states on free atoms' orbitals, made orthogonal by Löwdin's method, and our own script averages over energy, so counts and shares are approximate.", "A shell's centre is the mean energy of the middle 80% of its filled states, over all its element's atoms, and its marks are the means around their 10% and 90% points. Its count includes its share of the bonds, so a formally empty shell has one too.", "In reality the 5f states of Pu are much changed by spin–orbit coupling and by correlation, which are left out, so their figures are only a rough guide.", "The shares of the highest filled and the lowest empty state are means over any states that are degenerate with them. Those within 0.3 eV can differ, since a flatter band nearby can outweigh that state.", "The rest of the states lies in shells that aren't named, such as most elements' outer s, or in no orbital, as between the atoms. Most metals' empty p shells aren't projected on, so their neighbours' counts and shares take in part of that weight.", "The d shell of Pu is wide enough to take in part of the neighbours' states, so its weight in the filled states can be too high.", "These states are calculated without spin–orbit coupling, which would split Hg 5d.", "The remaining notes are on the crystal's structure and ground state.", "A partly filled 5f shell has several states in r²SCAN, and a calculation can end in one that is up to 0.1 eV per atom above the lowest, with another gap and another ranking of the magnetic orders.", "r²SCAN puts the filled 5f levels of plutonium too high and the empty ones too low, so the real gap may be much wider than r²SCAN's, as it was by 1.5 to 2 eV in our tests of three dioxides.", "r²SCAN+rVV10 can choose the wrong magnetic order, or give one to a crystal that really has none."], "caution": "The crystal's structure or ground state is in some doubt; see the notes after the results.", "values": {"filled_shells": {"Hg 5d": {"electrons_per_atom": 9.9, "centre_eV": -5.43, "lower_mark_eV": -6.1, "upper_mark_eV": -3.7}, "Pu 6d": {"electrons_per_atom": 2.2, "centre_eV": null, "lower_mark_eV": null, "upper_mark_eV": -1.6}, "Pu 5f": {"electrons_per_atom": 4.9, "centre_eV": -1.22, "lower_mark_eV": -2.2, "upper_mark_eV": -0.2}, "Cl 3p": {"electrons_per_atom": 5.4, "centre_eV": -1.84, "lower_mark_eV": -3.8, "upper_mark_eV": -0.6}}, "shares_within_0.3_eV_of_the_valence_band_top_percent": {"Cl 3p": 65, "Pu 5f": 27, "Hg 5d": 7, "the rest": 2}, "shares_within_0.3_eV_of_the_conduction_band_bottom_percent": {"Pu 5f": 86, "Cl 3p": 12, "the rest": 2}, "shares_of_the_highest_filled_state_percent": {"Pu 5f": 51, "Cl 3p": 44, "Hg 5d": 4, "the rest": 2}, "shares_of_the_lowest_empty_state_percent": {"Pu 5f": 90, "Cl 3p": 8, "the rest": 2}, "other_spins_edge_below_the_valence_band_top_eV": 0.14, "other_spins_edge_above_the_conduction_band_bottom_eV": 1.09, "top_and_bottom_have_opposite_spins": false}, "structure": {"cell": {"a": 7, "b": 6.619, "c": 7.406, "alpha": 92.5, "beta": 99.06, "gamma": 116.08}, "sites": [["Hg", "2i", 0.5026, 0.218, 0.6569], ["Pu", "1a", 0, 0, 0], ["Cl", "2i", 0.2383, 0.2635, 0.2976], ["Cl", "2i", 0.2384, 0.795, 0.0143], ["Cl", "2i", 0.2434, 0.769, 0.5297], ["Cl", "2i", 0.2653, 0.309, 0.815]], "relaxed_in": "r²SCAN+rVV10", "starting_structure": "a calculated one from the Alexandria database"}, "ground_state": {"method": "r²SCAN+rVV10", "program": "our DFT code", "energy_above_hull_meV_per_atom": 48, "magnetic_order": "ferromagnetic", "kind_of_order_is_decided_in_this_method": false}, "notes_on_the_results": {"notes": ["Part of Pu 6d lies far down, among the s bands, which pull its lower mark down to −14.4 eV, and can pull its centre too, which comes out at −5.41 eV, so neither is given as a value.", "Energies are from the valence-band top, and states are counted down to −12 eV, or −17 for Hg 5d, Pu 6d and Cl 3p. A shell may have gaps between its marks, so its centre is a mean and needn't be a level. Weight in a distant band can pull a mark far out, and the centre too.", "The remaining notes are on the crystal's structure and ground state.", "The ground state's moments on plutonium are the spins alone, without the orbital moments that spin–orbit coupling brings. The real moments on plutonium, and their order, may be quite different, or they may vanish.", "The magnetic order is undecided, since the lowest states are too close to rank with confidence."]}, "run_times": {"this_property": ["Our DFT code, r²SCAN+rVV10 single point with density of states (11 atoms, 80 k-points, 720-point k-mesh for the density of states, spin-polarised): 3.0 min on 16 vCPUs (Intel Xeon)."]}}